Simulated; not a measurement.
{"formula": "ScCoIrSi2", "space_group": "I-4m2", "property": "relaxed structure and formation energy", "method": {"name": "r²SCAN", "program": "dft", "known_error": "On alloys and other crystals with few anions or none in our tests, it missed measured formation enthalpies by 0.05 eV per atom and volumes by 1.5% on average. Its competing phases and elements may have used any of our builds. Put on one zero, their energies agreed within 0.13 meV per atom in nine of ten, but about one magnetic run in fifty ended in another state."}, "notes": ["A learned potential took the relaxation's first steps, and DFT finished it. No distortion of lower symmetry was looked for, except any that an order of spins or orbitals brings, so the crystal may be unstable against one.", "The values with spin–orbit coupling rest on a further run, with no atom moved. All the others leave it out.", "The hull is built from a list of measured and predicted phases of these elements, in the same method. Most of those were relaxed by a learned potential and then loosely by DFT, which in a few left the potential's cell as it was.", "In our tests the cohesive energies of 22 transition metals missed by 0.4 eV per atom on average, and a compound carries its elements' errors in proportion.", "The states at the Fermi level are averaged over about 0.1 eV.", "The formation energy is relative to hcp Sc (ferromagnetic in r²SCAN, unlike the real metal; the moments lower that metal by about 40 meV per Sc atom), ferromagnetic fcc Co (lower in r²SCAN than its usual form), fcc Ir and diamond Si.", "Our list of phases has no other structure of this formula, so none was compared.", "r²SCAN puts the magnetic metals Cr, Fe and Co too low in energy beside many of their compounds, so one that has been made can seem unstable, most of all where that element is among its competing phases. In our tests, the formation energies of CoSb, Co₂P, Zr₂Co, HfCo₂, FeGe, FeSi and Cr₃Si lay about 0.1 to 0.2 eV per atom above measured ones, but those of Pt's alloys with Cr or Fe (CrPt₃, FePt, FePt₃ and Fe₃Pt) lay about as far below."], "values": {"formation_energy_eV_per_atom": -0.887, "energy_above_hull_meV_per_atom": 45, "cohesive_energy_eV_per_atom": 5.93, "band_gap_eV": 0.0, "states_at_fermi_level_per_eV_per_atom": 0.43, "unenhanced_sommerfeld_coefficient_mJ_per_K2_per_mol_of_atoms": 1.0, "density_g_per_cm3": 8.02, "volume_Å3_per_atom": 14.59, "magnetic_order": "none", "formation_energy_with_spin_orbit_eV_per_atom": -0.88, "band_gap_with_spin_orbit_eV": 0.0, "states_at_fermi_level_with_spin_orbit_per_eV_per_atom": 0.42, "dimensions_of_bonding": 3, "is_polar": false, "nearest_neighbours_Å": {"Co–Si": 2.31, "Ir–Si": 2.31, "Sc–Si": 2.98}, "neighbours": {"Sc": "8 Si at 2.98 Å, 4 Co at 3.11 Å and 4 Ir at 3.11 Å", "Co": "4 Si at 2.31 Å, 4 Ir at 2.74 Å and 4 Sc at 3.11 Å [distorted cuboctahedron]", "Ir": "4 Si at 2.31 Å, 4 Co at 2.74 Å and 4 Sc at 3.11 Å [distorted cuboctahedron]", "Si": "2 Co at 2.31 Å, 2 Ir at 2.31 Å, 1 Si at 2.35 Å and 4 Sc at 2.98 Å"}, "shortest_distances_of_other_pairs_Å": {"Sc–Sc": 3.87, "Co–Co": 3.87, "Ir–Ir": 3.87}, "lowest_mixture_of_other_formulas": [{"formula": "ScIrSi", "space_group": "Pnma", "share_of_atoms": 0.6, "formation_energy_eV_per_atom": -1.234, "structure_is_from": "the Materials Project"}, {"formula": "CoSi", "space_group": "P2_13", "share_of_atoms": 0.4, "formation_energy_eV_per_atom": -0.479, "structure_is_from": "the Materials Project"}], "energy_above_that_mixture_meV_per_atom": 45}, "structure": {"cell": {"a": 3.874, "c": 9.724}, "sites": [["Sc", "2a", 0, 0, 0], ["Co", "2c", 0, 0.5, 0.25], ["Ir", "2d", 0, 0.5, 0.75], ["Si", "4e", 0, 0, 0.3793]], "relaxed_in": "r²SCAN", "before_relaxation": {"source": "a calculated one from the Open Quantum Materials Database", "space_group": "I-4m2", "cell": {"a": 3.893, "c": 9.783}, "sites": [["Sc", "2a", 0, 0, 0], ["Co", "2c", 0, 0.5, 0.25], ["Ir", "2d", 0, 0.5, 0.75], ["Si", "4e", 0, 0, 0.3804]]}}, "notes_on_the_results": {"notes": ["No lower state came from starting with parallel or opposed spins."]}, "run_times": {"relaxation_and_ground_state": ["The learned potential PET-OMat, first guess at the structure, which DFT may not use (5 atoms): 7 s on 4 vCPUs (Intel Xeon).", "r²SCAN single point, 9 runs: from 7 s (5 atoms, 512 k-points, light settings) to 23 s (10 atoms, 256 k-points, spin-polarised, light settings) on 4 vCPUs (AMD EPYC), summing to 1.8 min.", "r²SCAN single point (10 atoms, 288 k-points, spin-polarised, light settings): 16 s on 16 vCPUs (AMD EPYC).", "r²SCAN relaxation, 2 runs (5 atoms, 6 steps): 14 s (512 k-points) and 21 s (1,200 k-points) on 4 vCPUs (AMD EPYC).", "r²SCAN single point with band energies (5 atoms, 576 k-points, bands at 284 k-points): 22 s on 4 vCPUs (AMD EPYC).", "r²SCAN single point with density of states (5 atoms, 243 k-points, 1,944-point k-mesh for the density of states): 13 s on 4 vCPUs (AMD EPYC).", "r²SCAN+SOC single point with density of states (5 atoms, 243 k-points, 1,944-point k-mesh for the density of states): 11 s on 16 vCPUs (AMD EPYC).", "Together these used 20 vCPU-minutes."]}}